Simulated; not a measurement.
{"formula": "HoAgS2", "space_group": "P4_32_12", "property": "effective masses", "method": {"name": "r²SCAN without spin–orbit coupling or phonons, as the bare bands' conductivity masses, averaged over each edge's carriers at 300 K", "program": "Our DFT code and BoltzTraP2 26.3.1", "known_error": "We have no test with 4f electrons in the core, and in our tests against HSE06 with spin–orbit coupling, r²SCAN's mean masses were 8% off for the electrons of 12 semiconductors and 13% off for the holes of nine, which were mostly too light."}, "notes": ["A carrier's mass is the harmonic mean over directions.", "The distance to the next band is the least at one k-point, among the states within 0.1 eV of the edge.", "Real 4f levels, which are left out, can lie within the gap, and then take the place of a band edge.", "Coordinates of k are in the reciprocal axes of the conventional cell.", "The remaining notes are on the crystal's structure and ground state.", "Ho is calculated as trivalent, with its 4f electrons held in the core, so their moment and levels are left out. Its PAW file is pslibrary's, regenerated with an added f projector that was set by agreement with VASP.", "r²SCAN puts Cu's and Ag's filled d levels too high, so such a compound's gap is typically 0.6 to 1.1 eV too narrow, and can close."], "structure": {"cell": {"a": 7.6, "c": 12.378}, "sites": [["Ag", "8b", 0.0165, 0.2612, 0.3137], ["Ho", "8b", 0.001, 0.2502, 0.872], ["S", "8b", 0.0187, 0.2312, 0.6508], ["S", "8b", 0.0226, 0.2722, 0.0926]], "relaxed_in": "r²SCAN", "starting_structure": "a calculated one from the Materials Project"}, "values": {"electron_mass_mₑ": 0.61, "electron_masses_by_direction_mₑ": {"in the ab plane": 0.62, "along c": 0.59}, "electron_density_of_states_mass_mₑ": 0.66, "effective_density_of_conduction_states_at_300_K_per_cm3": 1.3e+19, "conduction_bottom_at": "Γ", "distance_to_the_next_conduction_band_eV": 0.0, "hole_mass_mₑ": 1.2, "hole_masses_by_direction_mₑ": {"in the ab plane": 0.89, "along c": 6.0}, "hole_density_of_states_mass_mₑ": 2.9, "effective_density_of_valence_states_at_300_K_per_cm3": 1.2e+20, "valence_top_at": "near k = (0.05, 0, 0.15)", "distance_to_the_next_valence_band_eV": 0.0}, "ground_state": {"method": "r²SCAN", "program": "our DFT code", "energy_above_hull_meV_per_atom": 0, "magnetic_order_without_4f_moments": "none"}, "notes_on_the_results": {"notes": ["The remaining notes are on the crystal's structure and ground state.", "The crystal's relaxation began in space group P2_1 with 32 atoms in the primitive cell, and ended within 0.03 Å of the higher symmetry of space group P4_32_12."]}, "run_times": {"this_property": ["Our DFT code, r²SCAN single point with band energies, 6 runs (32 atoms, 18 k-points): from 32 s (bands at 28 k-points) to 2.8 min (bands at 258 k-points) on 16 vCPUs (AMD EPYC), summing to 13 min.", "Our DFT code, r²SCAN single point with band energies (32 atoms, 18 k-points, bands at 1 k-point): 34 s on 4 vCPUs (AMD EPYC).", "BoltzTraP2, band interpolation and Boltzmann transport (32 atoms, 9 bands, 691 irreducible k-points): 10 s on 4 vCPUs (Intel Xeon).", "Together these used 3.6 vCPU-hours."]}}